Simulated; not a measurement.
{"formula": "Pd5CuAg2", "space_group": "I4/mmm", "property": "electric field gradients and quadrupole couplings", "method": {"name": "r²SCAN", "program": "our DFT code", "known_error": "In our tests on 74 crystals, 83 quadrupole couplings of various elements lay typically 10% from the measured ones, and within 25% four times in five, though small ones can be far off."}, "notes": ["The gradients are for atoms at rest. Vzz is the tensor's principal value of largest size. A coupling is the size of eQVzz/h, for the isotope's tabulated quadrupole moment Q (Stone, IAEA, INDC(NDS)-0833, 2021). A site's number counts its element's sites in the structure's order."], "caution": "Some of these results are doubtful; see the notes after them.", "structure": {"cell": {"a": 6.468, "c": 5.818}, "sites": [["Pd", "2a", 0, 0, 0], ["Pd", "8f", 0.25, 0.25, 0.25], ["Cu", "2b", 0, 0, 0.5], ["Ag", "4c", 0, 0.5, 0]], "relaxed_in": "r²SCAN", "starting_structure": "a calculated one from the Alexandria database"}, "values": {"sites": {"Pd1": {"Vzz_1e21_V_per_m2": 1.61, "asymmetry": 0.0, "isotope": "105Pd", "quadrupole_coupling_size_MHz": 25.7, "highest_NQR_line_MHz": 7.72}, "Pd2": {"Vzz_1e21_V_per_m2": 2.9, "asymmetry": 0.96, "isotope": "105Pd", "quadrupole_coupling_size_MHz": 46.3, "highest_NQR_line_MHz": 12.3}, "Cu": {"Vzz_1e21_V_per_m2": 0.45, "asymmetry": 0.0, "Vzz_axis": "along c (towards a neighbouring Pd)", "isotope": "63Cu", "quadrupole_coupling_size_MHz": 2.37, "highest_NQR_line_MHz": 1.19}, "Ag": {"Vzz_1e21_V_per_m2": null}}}, "ground_state": {"method": "r²SCAN", "program": "our DFT code", "energy_above_hull_meV_per_atom": 79, "magnetic_order": "none"}, "notes_on_the_results": {"notes": ["In 10²¹ V/m², Vzz comes out as −0.13 (asymmetry 0.58) at Ag. That isn't given as a value, since it changes much with the k-points.", "At Cu, a coarser mesh of k-points changes the gradient by 19%.", "By Löwdin's projections, Cu's d orbitals hold 9.79 electrons, and dxy + dx²−y² − (dxz + dyz)/2 − dz² is +0.02, with z along the axis of Vzz. These counts move charge from anions to cations, so they compare only between sites with like neighbours, and to about 0.03 electron. A positive imbalance makes Vzz more positive, but uneven p orbitals, which aren't counted, often outweigh it.", "The gradient at Pd1 and Pd2 is what is left of large parts that cancel. In our repeats of gradients over 0.3 × 10²¹ V/m² that passed our other checks, our DFT code's and VASP's sizes differed by over a quarter at 3 of 36 sites of Pd and 12 of 55 of Pt.", "At Pd1 and Pd2, a coarser mesh of k-points may change the gradient by up to a quarter, or by 0.04 × 10²¹ V/m² where it is small.", "Where the asymmetry is near 1, Vzz's sign and axis say little."]}, "run_times": {"this_property": ["Our DFT code, r²SCAN single point with electric field gradients (8 atoms, 15×15×15 k-mesh): 14 s on 16 vCPUs (AMD EPYC).", "Our DFT code, r²SCAN single point with electric field gradients (8 atoms, 1,536 k-points): 45 s on 4 vCPUs (Intel Xeon).", "Our DFT code, r²SCAN single point (8 atoms, 9×9×9 k-mesh): 47 s on 4 vCPUs (Intel Xeon).", "Together these used 9.9 vCPU-minutes."]}}